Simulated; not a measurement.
{"formula": "K2TaF6", "space_group": "P4_2/mnm", "property": "band gap", "method": {"name": "HSE06, without phonons or spin–orbit coupling", "program": "dft", "known_error": "In our one test on a magnet of a 4d or 5d metal HSE06's gap was about 2 eV wider than the measured one, and in 44 magnetic insulators of 3d metals it missed by 0.7 eV on average."}, "notes": ["Spin–orbit coupling, which is left out, may change this gap.", "An atomic sphere holds only a third to three quarters of a 4d or 5d ion's spin.", "The remaining notes are on the crystal's structure and ground state.", "The magnetic orders were compared without spin–orbit coupling, which is strong on Ta, and can change which is lowest.", "r²SCAN can choose the wrong magnetic order, or give one to a crystal that really has none."], "caution": "The crystal's structure or ground state is in some doubt; see the notes after the results.", "values": {"band_gap_eV": 2.05, "gap_type": "direct", "valence_top_at": "Γ", "conduction_bottom_at": "Γ", "least_direct_gap_eV": 2.05, "band_gap_with_spin_orbit_eV": null, "sizes_of_the_largest_moments_within_atomic_spheres_μB": {"Ta": 0.42}}, "structure": {"cell": {"a": 5.592, "c": 11.049}, "sites": [["K", "4e", 0, 0, 0.3373], ["Ta", "2a", 0, 0, 0], ["F", "4f", 0.255, 0.255, 0], ["F", "8j", 0.3226, 0.3226, 0.3741]], "relaxed_in": "r²SCAN", "starting_structure": "a guess, made by putting other elements into a known structure and scaling its cell"}, "ground_state": {"method": "r²SCAN", "program": "dft", "energy_above_hull_meV_per_atom": 135, "band_gap_eV": 0.68, "band_gap_with_spin_orbit_eV": 0.6, "magnetic_order": "ferromagnetic", "kind_of_order_is_decided_in_this_method": false}, "notes_on_the_results": {"notes": ["Both edges belong to the majority spin.", "HSE06 with spin–orbit coupling isn't set up here for magnets. The change that the coupling makes in r²SCAN would leave a gap of 1.96 eV, but what it does to this partly filled shell there needn't hold in HSE06.", "The remaining notes are on the crystal's structure and ground state.", "Started from a learned potential's guess instead, DFT relaxes the crystal into another form, with space group P4_2/mnm and 18.94 Å³ per atom, which is 17 meV per atom lower, and which the energy above the hull doesn't count.", "The magnetic order is undecided, since the lowest states are too close to rank with confidence."]}, "run_times": {"this_property": ["HSE06 single point with band energies (18 atoms, 18 k-points, bands at 4 k-points, spin-polarised): 24 s on 16 vCPUs (AMD EPYC)."]}}